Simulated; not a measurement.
{"formula": "In2CrTiF8", "space_group": "P-1", "property": "orbital make-up of the electronic states", "method": {"name": "r²SCAN+U+rVV10 (U = 1 eV on Cr and 1.4 eV on Ti), with Löwdin's projections of the states", "program": "our DFT code", "known_error": "In our tests on eleven compounds of Cr to Ni, VASP's U, which acts on other orbitals than our DFT code's, gave the d states 1 to 9 points more of the valence edge, in one made the lowest empty state another band's, and moved the d states' centre up by up to 0.4 eV and the anion's p down by up to 0.6 in the five where those were compared, while another choice of orbitals often changes a share by 10 to 60% of itself."}, "notes": ["Our DFT code projects the states on free atoms' orbitals, made orthogonal by Löwdin's method, and our own script averages over energy, so counts and shares are approximate.", "A shell's centre is the mean energy of the middle 80% of its filled states, over all its element's atoms, and its marks are the means around their 10% and 90% points. Its count includes its share of the bonds, so a formally empty shell has one too.", "What a shell has below the lowest energy that is counted, as in the 2s bands of N, O and F, is left out, so its count can be short.", "Energies are from the valence-band top, and states are counted down to −12 eV, or −17 for In 5s. A shell may have gaps between its marks, so its centre is a mean and needn't be a level. Weight in a distant band can pull a mark far out, and the centre too.", "The U lowers the filled states of the shell that it acts on and raises the empty ones, so these figures depend on its size.", "The shares of the highest filled and the lowest empty state are means over any states that are degenerate with them. Those within 0.3 eV can differ, since a flatter band nearby can outweigh that state.", "The rest of the states lies in shells that aren't named, such as most elements' outer s, or in no orbital, as between the atoms. Most metals' empty p shells aren't projected on, so their neighbours' counts and shares take in part of that weight.", "These states are calculated without spin–orbit coupling, which would split In 5p.", "The remaining notes are on the crystal's structure and ground state.", "In our tests on five chlorides and bromides, the gap in r²SCAN with a U was up to 1.5 eV too narrow. We have tested no fluoride, whose gap may be several eV too narrow.", "r²SCAN+U+rVV10 can choose the wrong magnetic order, or give one to a crystal that really has none."], "caution": "The crystal's structure or ground state is in some doubt; see the notes after the results.", "values": {"filled_shells": {"In 5s": {"electrons_per_atom": 1.7, "centre_eV": -2.14, "lower_mark_eV": -6.8, "upper_mark_eV": -0.4}, "In 5p": {"electrons_per_atom": 0.6, "centre_eV": -4.47, "lower_mark_eV": -7.0, "upper_mark_eV": -1.2}, "Cr 3d": {"electrons_per_atom": 3.9, "centre_eV": -4.0, "lower_mark_eV": -7.2, "upper_mark_eV": -2.0}, "Ti 3d": {"electrons_per_atom": 1.9, "centre_eV": -3.54, "lower_mark_eV": -7.3, "upper_mark_eV": -0.1}, "F 2p": {"electrons_per_atom": 5.6, "centre_eV": -5.72, "lower_mark_eV": -7.2, "upper_mark_eV": -4.4}}, "shares_within_0.3_eV_of_the_valence_band_top_percent": {"Ti 3d": 67, "In 5s": 17, "F 2p": 11, "Cr 3d": 2, "In 5p": 1, "the rest": 1}, "shares_within_0.3_eV_of_the_conduction_band_bottom_percent": {"Cr 3d": 62, "Ti 3d": 14, "F 2p": 13, "In 5p": 3, "the rest": 7}, "shares_of_the_highest_filled_state_percent": {"In 5s": 86, "F 2p": 12, "In 5p": 1, "the rest": 1}, "shares_of_the_lowest_empty_state_percent": {"Cr 3d": 65, "Ti 3d": 13, "F 2p": 11, "In 5p": 3, "the rest": 8}}, "structure": {"cell": {"a": 5.033, "b": 7.09, "c": 5.421, "alpha": 106.63, "beta": 89.7, "gamma": 111.28}, "sites": [["In", "2i", 0.2744, 0.4983, 0.2421], ["Cr", "1d", 0.5, 0, 0], ["Ti", "1b", 0, 0, 0.5], ["F", "2i", 0.2162, 0.7213, 0.9373], ["F", "2i", -0.0047, 0.7203, 0.4334], ["F", "2i", 0.3666, 0.0867, 0.3315], ["F", "2i", 0.2366, 0.0831, 0.8422]], "relaxed_in": "r²SCAN+U+rVV10 (U = 1 eV on Cr and 1.4 eV on Ti)", "starting_structure": "a calculated one from the Alexandria database"}, "ground_state": {"method": "r²SCAN+U+rVV10", "program": "our DFT code", "energy_above_hull_meV_per_atom": 0, "magnetic_order": "antiferromagnetic"}, "notes_on_the_results": {"notes": ["The remaining notes are on the crystal's structure and ground state.", "The crystal's strongest bonds, judged by their lengths, formed layers before its relaxation, and now form a three-dimensional network.", "The electrons with a U may settle in several states, and this is the lowest that a search found in this cell."]}, "run_times": {"this_property": ["Our DFT code, r²SCAN+U+rVV10 single point with density of states (24 atoms, 4×4×4 k-mesh, 648-point k-mesh for the density of states, spin-polarised): 1.8 min on 16 vCPUs (AMD EPYC)."]}}